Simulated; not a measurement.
{"property": "adsorption energy", "adsorbate": "OH", "adsorbate_name": "hydroxyl radical", "adsorbate_formula": "HO", "surface": "α-quartz SiO₂(10-10) with 7.6 vicinal silanols per nm²", "series": ["Adsorption of OHx on α-quartz SiO₂(10-10) with 7.6 vicinal silanols per nm², changing the number of H", "Adsorption of the radicals CH3, NH2, OH and F on α-quartz SiO₂(10-10) with 7.6 vicinal silanols per nm², changing the element", "Adsorption of OH on hydroxylated SiO₂, changing its form and face"], "definition": "The energy of the slab with one adsorbate, less those of the relaxed clean slab and the free adsorbate, so that a negative one means binding. It has no zero-point, thermal or spin–orbit term.", "method": "Plane-wave PAW DFT, with a dipole correction and Gaussian smearing of 0.01 eV, extrapolated to none. r²SCAN+rVV10 relaxed the slabs at a cutoff of 570 eV with the Γ point. rev-vdW-DF2, RPBE-D3, HSE06-D3 and ωB97M-V are self-consistent single points on those structures, at 510 eV (570 for ωB97M-V). D3 is the dftd3 library's, with zero damping for RPBE and Becke–Johnson damping for HSE06. The free adsorbate is in a box, at Γ. The DFT code's cutoffs are the middle of a smooth edge, and its single points have its search for lower electronic states. Its runs with the adsorbate are spin-polarised, with the total moment held.", "slab": "The slab was cut from the bulk crystal, with six planes of Si. Its lowest layers are held at the bulk's places, and their cut bonds are capped with OH. Its top was annealed with the learned potential PET-MAD-S 1.6, and r²SCAN+rVV10 then chose among several forms. Its cell has 30 Si, 70 O and 20 H, and one adsorbate on one side, which is 0.76 per nm².", "search": "The learned potential PET-MAD with D3 proposed poses from 80 starts and 24 further moves. DFT took a few steps in 11 trials, and went on to relax 4. The search was for the whole molecule, and didn't look for its reactions, whose products may lie much lower. Starts were put in contact, so a barrier may lie between the gas and a structure here.", "known_errors": "Against 14 measured energies of small molecules on hydroxylated silica, r²SCAN+rVV10 failed our check. It missed them by 0.51 eV on average (95% of their mean), mostly binding too strongly, and changes between like cases by 0.30 eV (326%). The other methods' errors in the energies were 83% in rev-vdW-DF2, 78% in RPBE-D3, 101% in HSE06-D3 and 93% in ωB97M-V. All but one of those cases set a powder against the best site of a small patch of glass, which has deep hollows and strained Si. They leave out additions across a Si–O bond, by a rule made after the first results. On quartz, the one crystal, r²SCAN+rVV10's error was 5%. None of those adsorbates was a radical or a reactive fragment. In 76 adsorptions of molecules on silicon and, less often, its oxide and nitride, mostly weak ones, the mean differences from our values corrected to CCSD(T) were 8% (0.05 eV) for r²SCAN+rVV10, 10% for rev-vdW-DF2, 12% for ωB97M-V, 15% for RPBE-D3 and 17% for HSE06-D3. In 70 random cases, two searches that were at least as thorough as this one differed by over 0.05 eV in five (by up to 1.2 eV, or about 50%), and in a sixth only one of them found a minimum with the molecule whole. So a lower structure is missed in a few per cent or more. In 25 cases, 1.3 to 2 times the area moved the energy by 0.02 eV on average (1%), and 0.19 at most. In 27 cases on nine crystalline faces, a slab half as thick again moved it by 0.01 eV on average (1%) and 0.08 at most, but on rutile TiO₂(110) the thickness moved it by up to 0.3 eV (12%).", "adsorption_energy_eV": {"r²SCAN+rVV10": -0.52, "rev-vdW-DF2": -0.6, "RPBE-D3": -0.45, "HSE06-D3": -0.39, "ωB97M-V": -0.34}, "agreement": "The 5 functionals agree on the sign. They span 0.26 eV, or 50% of r²SCAN+rVV10's value.", "in_r²SCAN+rVV10": {"geometry": {"about": "A bond here is a distance within 0.4 Å of the sum of two covalent radii, or 0.3 Å with H.", "binding": "No atom of it is within bonding distance of the surface. It accepts 1 hydrogen bond.", "hydrogen_bonds_ang": [{"surface O–H···O": 1.62}], "height_of_its_lowest_O_over_the_outermost_O_ang": 1.32, "its_most_changed_bonds_free_and_adsorbed_ang": {"O–H": [[0.973, 0.971]]}, "largest_move_in_the_slab_but_for_H_ang": {"O": 0.38}, "shortest_distance_to_its_periodic_images_ang": 10.79}, "parts_of_the_energy_eV": {"straining_the_slab": 0.16, "straining_the_adsorbate": 0.0, "joining_the_two_in_those_shapes": -0.68}, "rVV10's_term_within_the_whole_eV": -0.09, "bader_charges_e": {"net_on_the_adsorbate's_atoms": -0.07, "at_its_closest_bonds_before_and_after": {"surface H (which had bonds to 1 O)": [0.64, 0.66], "adsorbate O": [-0.56, -0.66]}}, "dipole_of_the_free_adsorbate_debye": 1.64, "shift_of_the_vacuum_level_on_adsorption_eV": -0.29, "moments_muB": {"free_adsorbate": 1.0, "clean_slab": 0.0, "slab_with_the_adsorbate": 1.0, "of_which_on_the_adsorbate_by_hirshfeld": 0.85}, "vibrations": {"about": "Harmonic and unscaled. The slab is fixed. Modes against the surface are rough, and those under 100 cm⁻¹ aren't listed.", "free_per_cm": [3716], "adsorbed_per_cm": [3739, 475, 447, 232, 180], "change_of_zero_point_energy_on_adsorption_eV": 0.09}, "other_relaxed_structures": [{"binding": "No atom of it is within bonding distance of the surface. It donates 1 hydrogen bond and accepts 1 hydrogen bond.", "energy_from_the_same_zero_eV": -0.38}], "structure": {"about": "In Å, from the slab's nearest atom, with z along the outward normal.", "cell_ang": [[11.121, 0.0, 0.0], [0.937, 11.766, 0.0], [0.0, 0.0, 26.0]], "adsorbate": ["O -1.20 0.58 0.92", "H -1.57 -0.10 1.52"], "nearest_atoms_of_the_slab": ["H 0.00 0.00 0.00", "O -2.94 -0.41 -0.24", "H -3.25 0.52 -0.32", "O 0.73 -0.30 -0.60", "O -3.73 2.10 -0.60", "Si -2.74 -1.27 -1.61", "O -1.50 2.78 -1.84", "O 1.00 2.22 -1.37", "Si 1.22 0.68 -1.80", "O -1.72 -2.47 -1.28", "H 1.37 -1.80 -0.28"]}}, "orbital_levels_from_the_vacuum_eV": {"about": "A thin slab's edges differ from a thick crystal's, and may be those of either face. An empty level within 1.2 eV of the vacuum is left out.", "r²SCAN+rVV10": {"clean_slab_over_the_whole_zone": {"highest_filled": -8.49, "lowest_empty": -2.05}, "free_adsorbate": {"highest_filled": -7.69, "lowest_empty": -5.34}, "with_the_adsorbate_on_the_mesh": {"highest_filled": -8.2, "lowest_empty": -5.56, "shares_of_those_on_the_adsorbate": [0.2, 0.82]}}, "HSE06": {"clean_slab_over_the_whole_zone": {"highest_filled": -9.4, "lowest_empty": -1.85}, "free_adsorbate": {"highest_filled": -8.82, "lowest_empty": -4.72}, "with_the_adsorbate_on_the_mesh": {"highest_filled": -9.07, "lowest_empty": -4.95, "shares_of_those_on_the_adsorbate": [0.0, 0.84]}}}, "runs_below": "They are those on the slab with its adsorbate, and any that ran out of memory. The references' had like inputs, and are left out with their warnings. The first steps were stopped after six on purpose, which the DFT code can call a failure.", "run_times": ["search for poses with the learned potential PET-MAD-S 1.6.0 and D3 (122 atoms): 988 s on 16 vCPUs (Intel Xeon).", "r²SCAN+rVV10 first steps from several poses in the DFT code, 3 runs (122 atoms): 211 to 1,028 s each on 8 vCPUs (AMD EPYC, Intel Xeon).", "r²SCAN+rVV10 relaxation, 4 runs (122 atoms): 297 to 1,170 s each on 8 vCPUs (AMD EPYC, Intel Xeon).", "r²SCAN+rVV10 forces at displaced structures, for vibrations, in the DFT code (122 atoms): 900 s on 8 vCPUs (Intel Xeon).", "r²SCAN+rVV10 single point, 2 runs (122 atoms): 305 to 379 s each on 8 vCPUs (Intel Xeon).", "rev-vdW-DF2 and RPBE single points (122 atoms): 229 s on 8 vCPUs (Intel Xeon).", "HSE06 single point (122 atoms): 738 s on 8 vCPUs (Intel Xeon).", "run in the DFT code that needed more memory: 652 s on 8 vCPUs (Intel Xeon).", "ωB97M-V single point (122 atoms): 944 s on 16 vCPUs (AMD EPYC)."]}